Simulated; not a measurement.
{"formula": "K3SbTe3", "space_group": "P2_13", "property": "dielectric response", "method": {"name": "r²SCAN perturbation theory for the field, and r²SCAN+rVV10 finite displacements for the vibrations, at 0 K", "program": "dft", "known_error": "In our tests against measurements, in r²SCAN, electronic permittivities of main-group and closed-shell compounds were typically 4% too high (65 crystals), and static ones under 20 were 4% off (85, mostly measured at room temperature)."}, "notes": ["The indices and the reflectance, at normal incidence, hold well below the gap and above the vibrations, and the polarisability is by Clausius and Mossotti's relation.", "Tensors have x along a and y in the plane of a and b, and a Born tensor is that of the atom at its site's listed position, with a row for each direction of the field. An element's sites are numbered in the structure's order.", "The listed frequencies are harmonic, at Γ and transverse, with each degenerate set given once. Stability away from Γ wasn't calculated.", "The static permittivity is for a cell that keeps its shape, so it leaves out any part from a piezoelectric strain.", "The values leave out spin–orbit coupling.", "The remaining notes are on the crystal's structure and ground state.", "The gap in r²SCAN+rVV10 is typically 20 to 30% too narrow, by our tests.", "With spin–orbit coupling a gap in r²SCAN+rVV10 is usually too narrow, so it needn't be nearer the real one than the gap without."], "caution": "The crystal's structure or ground state is in some doubt; see the notes after the results.", "structure": {"cell": {"a": 10.304}, "sites": [["K", "4a", 0.0765, 0.0765, 0.0765], ["K", "4a", 0.3177, 0.3177, 0.3177], ["K", "4a", 0.826, 0.826, 0.826], ["Sb", "4a", 0.5319, 0.5319, 0.5319], ["Te", "12b", -0.0001, 0.2257, 0.3863]], "relaxed_in": "r²SCAN+rVV10", "starting_structure": "a measured one from the Crystallography Open Database"}, "values": {"static_permittivity": 8.0, "electronic_permittivity": 4.83, "ionic_permittivity": 3.17, "refractive_index": 2.2, "principal_refractive_indices": [2.197, 2.197, 2.197], "birefringence": 0.0, "reflectance_below_the_gap": 0.14, "electronic_polarisability_Å3_per_formula_unit": 36.6, "static_permittivity_tensor": [[8.0, 0, 0], [0, 8.0, 0], [0, 0, 8.0]], "electronic_permittivity_tensor": [[4.83, 0, 0], [0, 4.83, 0], [0, 0, 4.83]], "born_charges_e": [{"site": "K1", "mean": 1.38, "tensor": [[1.38, -0.09, 0.17], [0.17, 1.38, -0.09], [-0.09, 0.17, 1.38]]}, {"site": "K2", "mean": 0.99, "tensor": [[0.99, 0.04, 0.27], [0.27, 0.99, 0.04], [0.04, 0.27, 0.99]]}, {"site": "K3", "mean": 0.99, "tensor": [[0.99, -0.21, -0.24], [-0.24, 0.99, -0.21], [-0.21, -0.24, 0.99]]}, {"site": "Sb", "mean": 1.66, "tensor": [[1.66, -0.37, -0.45], [-0.45, 1.66, -0.37], [-0.37, -0.45, 1.66]]}, {"site": "Te", "mean": -1.67, "tensor": [[-1.16, -0.1, -0.01], [0.09, -2.51, 0.21], [0.04, 0.63, -1.35]]}], "infrared_active_frequencies_cm-1": [33, 36, 40, 56, 57, 64, 70, 79, 85, 87, 93, 109, 114, 121, 126, 129, 138, 165, 167, 171], "permittivity_that_each_adds": [0.09, 0.23, 0.01, 0.03, 0.0, 0.01, 0.0, 0.43, 0.24, 0.2, 0.44, 0.42, 0.13, 0.01, 0.16, 0.0, 0.32, 0.33, 0.0, 0.08], "other_optical_frequencies_cm-1": [29, 33, 40, 45, 63, 83, 83, 91, 115, 122, 127, 135, 165, 165], "highest_polar_longitudinal_frequency_cm-1": 177}, "ground_state": {"method": "r²SCAN+rVV10", "program": "dft", "energy_above_hull_meV_per_atom": 0, "magnetic_order": "none"}, "notes_on_the_results": {"notes": ["Of the 3.17 that the ions add to the mean permittivity, 0.44 comes from the vibration at 93 cm⁻¹ (kinetic energy 88% K and 11% Te), 0.43 from that at 79 cm⁻¹ (42% K, 36% Te and 21% Sb) and 0.42 from that at 109 cm⁻¹ (77% K and 21% Te). The lowest vibration that adds 0.1 or more is at 36 cm⁻¹ (61% Te and 33% Sb), and adds 0.23. The polar vibrations' mean frequency, weighted by what each adds and taken over inverse squares, is 81 cm⁻¹. That leaves out those under 36 cm⁻¹, which together add only 0.09.", "The lowest optical vibration's kinetic energy is 58% Te and 34% Sb, and the highest one's 49% Sb and 47% Te.", "The remaining notes are on the crystal's structure and ground state.", "The ground state's band edges weren't searched for again with spin–orbit coupling, so its gap with that may be too wide."]}, "run_times": {"this_property": ["r²SCAN+rVV10 finite-difference Γ-point phonons with their ground state (28 atoms, 3×3×3 k-mesh): 40 min on 16 vCPUs (AMD EPYC).", "r²SCAN DFPT permittivity and Born charges with their ground state (28 atoms, 3×3×3 k-mesh, 4×4×4 k-mesh for the field's response in a reduced basis): 11 min on 16 vCPUs (Intel Xeon).", "Together these used 14 vCPU-hours."]}}